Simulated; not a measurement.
{"formula": "Sc3Ru3BP2", "space_group": "P-62m", "property": "band gap", "method": {"name": "HSE06, without phonons or spin–orbit coupling", "program": "dft", "known_error": "In our tests HSE06 closed several narrow gaps, of up to 0.3 eV, and an optical one of 0.75 eV. A zero can also be false where the real crystal has a lower symmetry."}, "values": {"band_gap_eV": 0.0}, "structure": {"cell": {"a": 6.57, "c": 3.394}, "sites": [["Sc", "3f", 0.3932, 0, 0], ["Ru", "3g", 0.7615, 0, 0.5], ["B", "1a", 0, 0, 0], ["P", "2d", "1/3", "2/3", 0.5]], "relaxed_in": "r²SCAN", "starting_structure": "a calculated one, made by putting other elements into a structure from the Materials Project or the Crystallography Open Database and relaxing it with the learned potential PET-OMat"}, "ground_state": {"method": "r²SCAN", "program": "dft", "energy_above_hull_meV_per_atom": 0, "band_gap_eV": 0.0, "magnetic_order": "none"}, "run_times": {"this_property": ["HSE06 single point with band energies (9 atoms, 128 k-points, bands at 7 k-points): 33 s on 16 vCPUs (AMD EPYC)."]}}